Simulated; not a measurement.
{"formula": "K3B6O10Br", "space_group": "R3m", "property": "an insulator's quasiparticle gap, as photoemission measures it", "method": {"name": "G₀W₀, starting from the crystal as relaxed in r²SCAN", "program": "dft", "settings": {"start": "HSE06"}, "as_run": ["G₀W₀ from HSE06, by the DFT code, on the structure that r²SCAN relaxed in the DFT code, with the screening's full dependence on frequency and without spin–orbit coupling or phonons."], "by_quantity": ["band gap, least direct gap: G₀W₀ from HSE06"], "in_general": "One step of many-body perturbation theory corrects a starting functional's band edges for screened exchange and correlation. Excitons, phonons and spin–orbit coupling, which usually lower absorption edges, are left out. Started from r²SCAN it averaged 0.1 eV above 24 simple solids' measured gaps, and started from HSE06 0.3, scattering by 0.2. From r²SCAN, shallow filled d levels left gaps too narrow, by 1.4 eV in CuCl and 0.5 in ZnO, probably partly because our basis is incomplete. The DFT code calculates the quasiparticle levels. Our own scripts extrapolate them in plane waves and k-points, interpolate the corrections onto the crystal's denser bands, and for heavy atoms may estimate spin–orbit coupling from its effect in r²SCAN."}, "notes": ["G₀W₀ from HSE06, by the DFT code, on the structure that r²SCAN relaxed in the DFT code, with the screening's full dependence on frequency and without spin–orbit coupling or phonons."], "structure": {"cell": {"a": 10.114, "c": 8.859}, "sites": [["K", "9b", 0.1527, 0.8473, 0], ["B", "9b", 0.1501, 0.8499, 0.5538], ["B", "9b", 0.2461, 0.7539, 0.3359], ["O", "3a", 0, 0, 0.6624], ["O", "9b", 0.2222, 0.7778, 0.4928], ["O", "18c", 0.1002, 0.4328, 0.2572], ["Br", "3a", 0, 0, 0.2205]], "relaxed_in": "r²SCAN", "starting_structure": "a measured one from the Crystallography Open Database"}, "values": {"band_gap_by_G₀W₀_from_HSE06_in_eV": 8.88, "least_direct_gap_by_G₀W₀_from_HSE06_in_eV": 8.88, "excess_of_the_least_direct_gap_over_the_band_gap_by_G₀W₀_from_HSE06_in_eV": 0}, "notes_on_the_results": {"notes": ["Band gap by G₀W₀: 8.88 eV, direct, at Γ. Other k-points, in another valley or along a flat band, lie so near an edge in energy that whether the gap is direct is too close to tell. Taken at face value, the valence band is 0.02 eV lower at a point near k = (0.25, 0.25, 0) than at Γ. Here k is in the reciprocal axes of the conventional cell.", "In HSE06, G₀W₀'s two edge states lie 6.65 eV apart. With bare exact exchange in place of HSE06's exchange and correlation they would lie 13.5 eV apart, so screening takes back 4.6 eV. The quasiparticles' weights Z are 0.85 at the top and 0.89 at the bottom.", "Convergence: 32 k-points, with the screening and the empty bands cut off at 100 eV, give an unconverged 8.61 eV. Extrapolating the mesh, from 8 and 32 points, changes that by −0.01 eV. Extrapolating the basis, by runs with harder PAW files and cutoffs of up to 260 eV on a coarser mesh, from r²SCAN, and by a remainder that is fitted to higher cutoffs in small cells, changes it by +0.28 eV. The numerical error is about ±0.06 eV, mostly from the basis.", "Spin–orbit coupling narrows r²SCAN's gap by 0.12 eV."], "on_the_method": {"caveats": ["The numerical error is about ±0.06 eV, mostly from the basis."], "uncertainty_of_the_calculation": {"band gap": "0.06 eV"}}}, "run_times": {"this_calculation": ["G₀W₀@HSE06 quasiparticle energies with their ground state (20 atoms, 2×2×2 k-mesh, 650 bands, 100 eV screening cutoff): 38 s on 4 vCPUs (AMD EPYC).", "G₀W₀@HSE06 quasiparticle energies with their ground state (20 atoms, 32 k-points, 650 bands, 100 eV screening cutoff): 88 s on 16 vCPUs (Intel Xeon).", "G₀W₀@r²SCAN quasiparticle energies with their ground state, 3 runs (20 atoms, 4 k-points): from 10 s (650 bands, 100 eV screening cutoff) to 29 s (1,320 bands, 165 eV screening cutoff) on 4 vCPUs (AMD EPYC), summing to 56 s.", "G₀W₀@r²SCAN quasiparticle energies with their ground state (20 atoms, 4 k-points, 2,551 bands, 260 eV screening cutoff): 20 s on 16 vCPUs (AMD EPYC).", "r²SCAN single point with band energies, 2 runs (20 atoms, 54 k-points): 7 s (bands at 2 k-points) and 8 s (bands at 1 k-point) on 4 vCPUs (AMD EPYC).", "r²SCAN+SOC single point with band energies (20 atoms, 54 k-points, with a search for the band edges over many further k-points): 68 s on 16 vCPUs (Intel Xeon).", "Together these used 54 vCPU-minutes."]}}